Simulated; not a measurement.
{"formula": "C5H8N4O2", "space_group": "Pca2_1", "property": "orbital make-up of the electronic states", "method": {"name": "r²SCAN+rVV10, with Löwdin's projections of the states", "program": "our DFT code", "known_error": "In our tests on 61 crystals, our DFT code and VASP agreed within 0.05 eV on a centre and 1 point on a share nine times in ten, but another choice of orbitals often changes a share by 10 to 60% of itself, and typically moves a centre by 0.1 eV, or by 0.3 for an early metal's d and 0.7 for a metal's p."}, "notes": ["Our DFT code projects the states on free atoms' orbitals, made orthogonal by Löwdin's method, and our own script averages over energy, so counts and shares are approximate.", "A shell's centre is the mean energy of the middle 80% of its filled states, over all its element's atoms, and its marks are the means around their 10% and 90% points. Its count includes its share of the bonds, so a formally empty shell has one too.", "Energies are from the valence-band top, and states are counted down to −12 eV. A shell may have gaps between its marks, so its centre is a mean and needn't be a level. Weight in a distant band can pull a mark far out, and the centre too.", "The shares of the highest filled and the lowest empty state are means over any states that are degenerate with them. Those within 0.3 eV can differ, since a flatter band nearby can outweigh that state.", "The rest of the states lies in shells that aren't named, such as most elements' outer s, or in no orbital, as between the atoms.", "The remaining notes are on the crystal's structure and ground state.", "In a crystal of molecules, the gap in r²SCAN+rVV10 was typically 35 to 45% narrower than by G₀W₀ in our tests."], "caution": "Some of these results are doubtful; see the notes after them.", "structure": {"cell": {"a": 9.671, "b": 10.93, "c": 6.395}, "sites": [["C", "4a", 0.0302, 0.1784, 0], ["C", "4a", 0.0639, 0.0468, 0], ["C", "4a", 0.122, 0.584, 0.1825], ["C", "4a", 0.1245, 0.2556, 0.1332], ["C", "4a", 0.1604, 0.4576, 0.2549], ["H", "4a", 0.0128, 0.6023, 0.2109], ["H", "4a", 0.0382, 0.2129, 0.8399], ["H", "4a", 0.0771, 0.8086, 0.5484], ["H", "4a", 0.1341, 0.4421, 0.4188], ["H", "4a", 0.1419, 0.5957, 0.0158], ["H", "4a", 0.182, 0.6527, 0.2668], ["H", "4a", 0.211, 0.0336, 0.4943], ["H", "4a", 0.2299, 0.4376, 0.7342], ["O", "4a", 0.0808, 0.3716, 0.1312], ["O", "4a", 0.2259, 0.2201, 0.2254], ["N", "4a", 0.0278, 0.0434, 0.4977], ["N", "4a", 0.0448, 0.8512, 0.9886], ["N", "4a", 0.1757, 0.8742, 0.9859], ["N", "4a", 0.1894, 0.9962, 0.9925]], "relaxed_in": "r²SCAN+rVV10", "starting_structure": "a measured one from the Crystallography Open Database"}, "values": {"filled_shells": {"C 2p": {"electrons_per_atom": 2.6, "centre_eV": -4.36, "lower_mark_eV": -8.4, "upper_mark_eV": -1.4}, "H 1s": {"electrons_per_atom": 0.7, "centre_eV": -4.5, "lower_mark_eV": -9.3, "upper_mark_eV": -1.5}, "O 2p": {"electrons_per_atom": 4.5, "centre_eV": -2.95, "lower_mark_eV": -7.2, "upper_mark_eV": -0.1}, "N 2p": {"electrons_per_atom": 3.3, "centre_eV": -3.81, "lower_mark_eV": -10.0, "upper_mark_eV": -0.6}}, "shares_within_0.3_eV_of_the_valence_band_top_percent": {"O 2p": 72, "C 2p": 12, "N 2p": 10, "H 1s": 2, "the rest": 3}, "shares_within_0.3_eV_of_the_conduction_band_bottom_percent": {"N 2p": 80, "C 2p": 9, "O 2p": 4, "H 1s": 3, "the rest": 4}, "shares_of_the_highest_filled_state_percent": {"O 2p": 44, "N 2p": 31, "C 2p": 19, "H 1s": 3, "the rest": 2}, "shares_of_the_lowest_empty_state_percent": {"N 2p": 84, "C 2p": 9, "H 1s": 1, "O 2p": 1, "the rest": 5}}, "ground_state": {"method": "r²SCAN+rVV10", "program": "our DFT code", "energy_above_hull_meV_per_atom": 258, "magnetic_order": "none"}, "notes_on_the_results": {"notes": ["What a shell has below the lowest energy that is counted, as in the 2s bands of N, O and F, is left out, so its count can be short. That limit may run through a band here, so the marks and centres of N 2p may depend on it.", "The remaining notes are on the crystal's structure and ground state.", "Its volume ends 5% smaller than in the measured structure from which it began. The calculation leaves out thermal and zero-point expansion."]}, "run_times": {"this_property": ["Our DFT code, r²SCAN+rVV10 single point with density of states (76 atoms, 36 k-points, 270-point k-mesh for the density of states): 2.4 min on 16 vCPUs (AMD EPYC)."]}}